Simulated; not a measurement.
{"formula": "SrMgZnGe2", "space_group": "I-4m2", "property": "surface energy and work function", "of": {"face": "(1 0 3)", "terminations": ["Mg, with Ge at 0.27 Å beneath it as cut", "Zn, with Ge at 0.27 Å beneath it as cut"]}, "method": {"name": "r²SCAN on a slab", "program": "dft", "known_error": "In our r²SCAN tests, work functions were 0.2 eV too low on average and up to 0.7 (37 faces of 16 crystals), and five elements' mean surface energies within 21% of measurement; compounds' are untested."}, "notes": ["The surface stress is rough: in our test on one face of a metal, it went from 0.8 to 1.9 N/m with the mesh and the thickness.", "The cut breaks 10.5 Sr–Ge (3.38 Å), 7.9 Sr–Mg (3.55 Å), 7.9 Sr–Zn (3.55 Å), 5.2 Mg–Zn (3.12 Å), 2.6 Ge–Ge (2.56 Å), 2.6 Mg–Ge (2.67 Å) and 2.6 Zn–Ge (2.67 Å) bonds per nm², for the two new faces together.", "The slab's two sides differ, so its energy and stress are their means, and any pair of numbers is in the order of the terminations.", "The slab is bare and stoichiometric. A learned potential (PET-OMat) chose its cut and starting positions, from which r²SCAN relaxed it, with its middle held. A reconstruction may have been missed, and no other thickness was tried."], "values": {"mean_surface_energy_J_per_m2": 0.56, "work_function_eV": [3.53, 3.79], "mean_tensile_surface_stress_averaged_over_directions_N_per_m": 1.4, "outer_atoms_move_out_from_slab_middle_A": [{"Mg": -0.09}, {"Zn": -0.45}]}, "structure": {"cell": {"a": 4.418, "c": 11.109}, "sites": [["Sr", "2a", 0, 0, 0], ["Mg", "2c", 0, 0.5, 0.25], ["Zn", "2d", 0, 0.5, 0.75], ["Ge", "4e", 0, 0, 0.3846]], "relaxed_in": "r²SCAN", "starting_structure": "a calculated one from the Alexandria database", "slab": {"atoms": 30, "thickness_A": 17.0, "surface_cell": {"a": 4.42, "b": 8.93, "gamma": 104.3}}}, "ground_state": {"method": "r²SCAN", "program": "dft", "energy_above_hull_meV_per_atom": 16, "magnetic_order": "none"}, "run_times": {"this_property": ["The learned potential PET-OMat, first guess at the structure, which DFT may not use (5 atoms): 9 s on 4 vCPUs (Intel Xeon).", "The learned potential PET-OMat, screening and relaxations of candidate slabs, 3 runs (at most 112 atoms): from 36 s (1 face) to 2.9 min (12 faces) on 16 vCPUs, summing to 4.1 min.", "r²SCAN relaxation in a fixed cell, 4 runs (cell with vacuum): from 32 s (20 atoms, 81 k-points, 6 steps) to 2.0 min (30 atoms, 45 k-points, 6 steps) on 16 vCPUs, summing to 4.8 min.", "r²SCAN single point, 6 runs: from 29 s (20 atoms, 169 k-points, cell with vacuum) to 84 s (30 atoms, 91 k-points, cell with vacuum) on 16 vCPUs, summing to 5.7 min.", "r²SCAN single point, 2 runs (5 atoms): 1.9 min (2,093 k-points) and 1.9 min (2,704 k-points) on 4 vCPUs (Intel Xeon).", "Together these used 4.1 vCPU-hours.", "These runs were for 4 cuts of its faces together."]}}